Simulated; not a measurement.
{"formula": "SiSe2", "space_group": "I4/mcm", "property": "phonon spectrum", "method": {"name": "harmonic phonons by finite displacements in r²SCAN+rVV10", "program": "Our DFT code for the forces and phonopy 4.13 for the interpolation, with our own scripts for the force constants and sums", "known_error": "In our tests of r²SCAN, 11 of 136 crystals with a measured structure had an imaginary mode, and in 7 crystals whose lowest mode was at 20i to 73i cm⁻¹, VASP's lay within 9 cm⁻¹ of it."}, "notes": ["The force constants are from frozen waves at 4 distinct wavevectors, on a superlattice that is at least 11 Å across.", "The LO–TO splitting is from Born charges and ε∞ found by perturbation theory in our DFT code with r²SCAN.", "The zone's boundary is listed only where a wave doubles the cell.", "The dispersion's lines are in the reciprocal axes of the conventional cell, and run from Γ up to the wave that doubles the primitive cell. A point with * is interpolated, which is least sure for the lowest branches, and can make a real mode imaginary. At ζ = 0 the longitudinal modes have their shift for that direction. A mode with * that lies below the lowest calculated one may be the interpolation's own error.", "A negative frequency is an imaginary one.", "Wavevectors q are in the reciprocal axes of the conventional cell. After ≡ comes the shortest equivalent one.", "The remaining notes are on the crystal's structure and ground state.", "The gap in r²SCAN+rVV10 is typically 20 to 30% too narrow, by our tests."], "caution": "Some of these results are doubtful; see the notes after them.", "structure": {"cell": {"a": 7.822, "c": 5.91}, "sites": [["Si", "4b", 0, 0.5, 0.25], ["Se", "8h", 0.1573, 0.6573, 0]], "relaxed_in": "r²SCAN+rVV10", "starting_structure": "a calculated one from the Materials Project"}, "values": {"has_imaginary_modes": true, "most_imaginary_frequency_cm-1": -10, "most_imaginary_at": "q = (1/2, 1/2, 0)", "highest_frequency_cm-1": 522, "optical_frequencies_at_gamma_cm-1": [18, 60, 103, 103, 122, 122, 206, 208, 248, 345, 345, 382, 455, 455, 503], "frequencies_at_zone_boundary_cm-1": {"q = (1/2, 1/2, 0)": [-10, 14, 35, 46, 66, 99, 101, 113, 125, 209, 210, 249, 345, 345, 381, 459, 466, 513], "q = (0, 0, 1) ≡ (1, 0, 0)": [6, 46, 46, 50, 69, 97, 97, 116, 116, 211, 211, 250, 346, 346, 381, 469, 469, 522], "q = (1/2, 0, 1/2)": [33, 33, 53, 53, 79, 79, 130, 130, 136, 136, 237, 237, 354, 354, 464, 464, 476, 476]}, "dispersion_cm-1": {"(ζ, 0, 0)": {"ζ = 0": [0, 0, 0, 18, 60, 103, 104, 122, 122, 206, 208, 248, 345, 345, 382, 455, 468, 503], "ζ = 1/4*": [15, 16, 18, 19, 62, 102, 103, 121, 122, 207, 208, 248, 345, 345, 382, 456, 468, 506], "ζ = 1/2*": [14, 30, 33, 33, 66, 100, 100, 118, 120, 209, 210, 249, 345, 345, 381, 461, 467, 513], "ζ = 3/4*": [10, 42, 43, 45, 68, 98, 98, 116, 117, 210, 211, 249, 346, 346, 381, 467, 469, 519], "ζ = 1": [6, 46, 46, 50, 69, 97, 97, 116, 116, 211, 211, 250, 346, 346, 381, 469, 469, 522]}, "(ζ, ζ, 0)": {"ζ = 0": [0, 0, 0, 18, 60, 103, 104, 122, 122, 206, 208, 248, 345, 345, 382, 455, 468, 503], "ζ = 1/8*": [-6, 12, 18, 18, 61, 103, 104, 121, 123, 207, 208, 248, 345, 345, 382, 455, 468, 504], "ζ = 1/4*": [-10, 17, 24, 33, 63, 102, 102, 118, 124, 208, 209, 249, 345, 345, 381, 457, 467, 508], "ζ = 1/3*": [-11, 16, 30, 40, 64, 100, 102, 115, 124, 209, 209, 249, 345, 345, 381, 458, 467, 511], "ζ = 3/8*": [-11, 15, 32, 43, 65, 99, 101, 114, 125, 209, 209, 249, 345, 345, 381, 458, 467, 512], "ζ = 1/2": [-10, 14, 35, 46, 66, 99, 101, 113, 125, 209, 210, 249, 345, 345, 381, 459, 466, 513]}, "(0, 0, ζ)": {"ζ = 0": [0, 0, 0, 18, 60, 103, 103, 122, 122, 206, 208, 248, 345, 345, 455, 455, 468, 503], "ζ = 1/4*": [30, 30, 33, 60, 77, 86, 86, 128, 128, 173, 227, 246, 350, 350, 459, 459, 474, 492], "ζ = 1/2*": [31, 31, 52, 54, 78, 78, 129, 130, 130, 141, 238, 238, 355, 355, 463, 466, 466, 490], "ζ = 3/4*": [33, 38, 38, 65, 80, 87, 87, 125, 125, 185, 227, 245, 351, 351, 414, 469, 469, 511], "ζ = 1": [6, 46, 46, 50, 69, 97, 97, 116, 116, 211, 211, 250, 346, 346, 381, 469, 469, 522]}}, "density_of_states": {"bin_width_cm-1": 40, "percent_of_modes": [14, 14, 12, 12, 3, 8, 5, 0, 11, 1, 2, 14, 5, 0], "percent_imaginary": 0.1}, "mean_frequency_cm-1": null, "zero_point_energy_meV_per_atom": null, "vibrational_entropy_J_per_K_mol_atoms": null, "isochoric_heat_capacity_J_per_K_mol_atoms": null}, "measured": ["Measured on SiSe2 (bulk chain structure of edge-sharing tetrahedra, Ibam): highest zone-centre phonon 515 cm⁻¹ (Raman)."], "ground_state": {"method": "r²SCAN+rVV10", "program": "our DFT code", "energy_above_hull_meV_per_atom": 30, "magnetic_order": "none"}, "notes_on_the_results": {"notes": ["There are imaginary modes at 1 of the 4 wavevectors that were calculated. The lowest calculated mode is 10i cm⁻¹ at q = (1/2, 1/2, 0). It has 86% of its kinetic energy on Se and 14% on Si, and moves the atoms mostly perpendicular to c. Se moves furthest. So the crystal would probably distort at 0 K, unless zero-point motion prevents it. Heat can make such a structure stable, which harmonic phonons can't show.", "The optical frequencies at Γ are without the shift of the longitudinal modes, which takes none above the highest.", "The sums over the modes don't count as values, since they need every mode to be real. With every imaginary mode, which is 0.1% of all, taken as a real one of the same size, the sums over the zone give a mean frequency of 215 cm⁻¹, a zero-point energy of 40.0 meV per atom, and at 298 K an entropy of 35.4 and a heat capacity of 22.0 J/(K·mol of atoms). The lowest gap in the spectrum runs from 250 to 345 cm⁻¹.", "The remaining notes are on the crystal's structure and ground state.", "The crystal lies 30 meV per atom above another structure of this formula, one built by analogy with a form of SiS₂, in space group P2_1/c, whose strongest bonds, judged by their lengths, form layers."]}, "run_times": {"this_property": ["Our DFT code, r²SCAN+rVV10 single point, 5 runs (6 atoms, 128 k-points): 24 to 30 s each on 4 vCPUs (AMD EPYC), summing to 2.2 min.", "Our DFT code, r²SCAN+rVV10 single point, 10 runs (12 atoms, 64 k-points): 13 to 21 s each on 16 vCPUs (AMD EPYC), summing to 2.6 min.", "Our DFT code, r²SCAN DFPT permittivity and Born charges with their ground state (6 atoms, 96 k-points, further k-points of its own for the field's response): 28 s on 4 vCPUs (AMD EPYC).", "phonopy, phonon spectrum and thermal properties from given force constants (6 atoms): 2 s on 4 vCPUs (AMD EPYC).", "phonopy, phonon density of states from given force constants (6 atoms): 2 s on 4 vCPUs (AMD EPYC).", "phonopy, phonon dispersion from given force constants (6 atoms): 1 s on 4 vCPUs (AMD EPYC).", "Together these used 52 vCPU-minutes."]}}